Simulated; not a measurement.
{"reaction": "HfI4 + NH3 → HfI3(NH2) + HI", "what": "Exchange of I in hafnium tetraiodide with NH3, in the gas", "ligands": {"NH2": "amido"}, "about": "Each species is calculated as one uncharged molecule in vacuum, in its lowest form found, whatever its form in a real solid, liquid or vapour. Molecules are chosen to fill series, and some have never been made.", "series": ["Exchange of I in MI4 with NH3, in the gas", "Exchange of X in HfX4 with NH3, in the gas", "Exchange of I in HfI4 with a co-reactant, in the gas"], "method": {"program": "The DFT code, in Gaussian basis sets, with all electrons and scalar relativity (X2C).", "structures": "Shapes, conformers and spins were searched with the learned potential OrbMol-v2. The lowest few of each spin were then relaxed in PBE0-D3(BJ), which also gave the harmonic vibrations. That used x2c-TZVPPall on C and H, and the energies' basis on other atoms.", "energies": "Single points on those structures, each with a search for lower electronic states, in x2c-TZVPPall (quadruple zeta from K on) with added diffuse functions, and with no counterpoise correction. Open shells are unrestricted, and so is a singlet where that lowers it. Each species has the spin that is lowest in ωB97M-V, which is the main method. ωB97M(2) is a double hybrid.", "CCSD(T)": "On restricted Hartree–Fock orbitals, in x2c-TZVPPall, plus MP2's change on going to x2c-QZVPPall with added diffuse functions. Hf to Hg instead have cc-pwCVTZ-PP and cc-pwCVQZ-PP, with core potentials. The valence is correlated, with any shells just under it, and the rest is frozen. It isn't extrapolated to a complete basis.", "thermal_terms": "An ideal gas at 1 bar, of rigid rotors with PBE0-D3(BJ)'s unscaled harmonic vibrations. The entropy of modes under about 100 cm⁻¹ is damped by Grimme's formula. Only one conformer counts, so entropies and free energies of floppy molecules are rough. All the methods share these terms, and the spin–orbit shift.", "charges_and_bond_orders": "Intrinsic charges and spin populations come from the DFT code's own form of intrinsic atomic orbitals, and bond orders are Wiberg–Mayer indices in similar orbitals.", "spin_orbit_coupling": "Its shift is that of self-consistent two-component PBE0, in a triple-zeta basis with spin–orbit core potentials on heavy atoms. A light degenerate radical has its first-order lowering instead, and a free F, Cl or Br atom has its hydride's shift plus that lowering (an atom's from the DFT code's built-in PBE atom)."}, "check_against_measurements": "This reaction counts as unchecked, as the check had too few cases like it. On 30 measured exchange enthalpies (nearly all the mean, per ligand, of replacing all of a centre's halides, methyls or hydrides with HF or water), ωB97M-V is off by a mean of 5 kJ/mol (11%), and passes the marks that were set beforehand.", "check_of_the_search": "Of 139 random reactions that were searched again, with 2.5 times the effort and other random starts, 0 of 263 species and 2 of 32 saddles came out over 4 kJ/mol lower. The largest fall in a barrier was 41 kJ/mol (13%). The reaction enthalpies moved by a mean of 0.1 kJ/mol (0.04%). That leaves out 1 whose repeat hadn't ended.", "products_less_reactants": {"enthalpy_at_298_K_kJ_per_mol": {"ωB97M-V": 52.9, "PBE0-D3(BJ)": 63.6, "r²SCAN-D4": 58.3, "ωB97M(2)": 66.2, "CCSD(T)": 62.8}, "agreement": "The 5 values agree on its sign. They span 13 kJ/mol, or 25% of ωB97M-V's.", "its_parts_kJ_per_mol": {"ωB97M-V electronic energy": 66.0, "spin–orbit shift": 1.3, "PBE0-D3(BJ) zero-point energy": -14.7, "heating to 298 K": 0.3}, "PBE0-D3(BJ)_entropy_at_298_K_J_per_mol_K": 37, "ωB97M-V_Gibbs_energy_at_1_bar_kJ_per_mol": {"298 K": 42, "500 K": 33, "700 K": 24}, "D3(BJ)_dispersion's_part_of_PBE0's_value_kJ_per_mol": 4.0}, "barrier": {"path": "One step, in the reactant's spin, in which one molecule of the co-reactant binds to the centre, and passes a hydrogen to the leaving ligand's donor atom. No other mechanism was searched, and one may be faster. Any complex of the two reactants isn't calculated here. Where a Lewis acid meets a base such as NH3 or H2O, the barrier from their complex can be higher by 100 kJ/mol or more.", "search": "It's the lowest found in 16 tries with the learned potential OrbMol-v2, refined in PBE0-D3(BJ). It was followed downhill to both sides in PBE0-D3(BJ) too.", "check_against_measurements": "This kind of step is unchecked, as the check had no such case. A check on 9 measured activation energies (of β-hydride elimination from alkyls of B, Al and Ga, and of the decay of SiH4, Si2H6 and GeH4) missed its marks, as only 5 gave a saddle in PBE0. With ωB97M-V added for such saddles, 9 of the same cases give one, and ωB97M-V is off by a mean of 10 kJ/mol (6.3%), and most on Si2H6, whose saddle lies under its products. Its changes between like molecules are 83% off, and too few are clear for a verdict.", "from_the_separate_reactants_to_the_saddle_without_tunnelling": {"enthalpy_at_298_K_kJ_per_mol": {"ωB97M-V": 69.9, "PBE0-D3(BJ)": 58.8, "r²SCAN-D4": 53.7, "ωB97M(2)": 78.3, "CCSD(T)": 74.7}, "agreement": "The 5 values agree on its sign. They span 25 kJ/mol, or 35% of ωB97M-V's.", "its_parts_kJ_per_mol": {"ωB97M-V electronic energy": 83.6, "spin–orbit shift": 1.2, "PBE0-D3(BJ) zero-point energy": -11.1, "heating to 298 K": -3.9}, "PBE0-D3(BJ)_entropy_at_298_K_J_per_mol_K": -127, "ωB97M-V_Gibbs_energy_at_1_bar_kJ_per_mol": {"298 K": 108, "500 K": 134, "700 K": 160}, "D3(BJ)_dispersion's_part_of_PBE0's_value_kJ_per_mol": -9.9}, "saddle_in_PBE0-D3(BJ)": {"imaginary_wavenumber_cm⁻¹": 568, "breaking": [{"bond": "N–H", "length_Å": 1.439, "order": 0.31}, {"bond": "Hf–I", "length_Å": 4.12, "order": 0.0}], "forming": [{"bond": "I–H", "length_Å": 1.802, "order": 0.64}, {"bond": "Hf–N", "length_Å": 2.061, "order": 0.84}], "moving_hydrogen's_intrinsic_charge_e": 0.14, "centre's_intrinsic_charge_e": 1.01, "atoms_Å": "Hf 0.000 0.000 0.000; I 1.765 -1.941 -0.498; I 0.179 1.842 -1.910; I 0.327 0.843 2.500; I -3.691 1.755 0.522; N -1.875 -0.847 -0.127; H -2.729 0.276 0.157; H -2.237 -1.149 -1.026; H -2.180 -1.515 0.573"}}, "rates": {"method": "Transition-state theory for this one path, with no tunnelling or recrossing, for a free precursor molecule in 100 Pa of the co-reactant. It's capped where the step or its reverse would outrun the collisions of hard spheres 5 Å across. Where the two bind by over about 90 kJ/mol, most of the precursor can be held as their complex, and reacts more slowly than this. It's the forward rate alone, in the high-pressure limit, so a small molecule at a reactor's pressure can be far slower, and a surface far faster. The rates aren't checked against measurements, and an error of 10 kJ/mol changes one 8-fold at 300 °C. The methods share their entropies, whose error can be tenfold too, and isn't in the spread.", "200 °C": {"log10_of_the_rate_per_s": {"ωB97M-V": -4.4, "PBE0-D3(BJ)": -3.2, "r²SCAN-D4": -2.7, "ωB97M(2)": -5.4, "CCSD(T)": -5.0}, "spread_across_methods_in_powers_of_ten": 2.7, "in_ωB97M-V": {"set_by": "the saddle", "ΔH_kJ_per_mol": 71, "log10_of_the_prefactor_of_exp(−ΔH/RT)_per_s": 3.4}}, "300 °C": {"log10_of_the_rate_per_s": {"ωB97M-V": -3.0, "PBE0-D3(BJ)": -2.0, "r²SCAN-D4": -1.6, "ωB97M(2)": -3.8, "CCSD(T)": -3.5}, "spread_across_methods_in_powers_of_ten": 2.2, "in_ωB97M-V": {"set_by": "the saddle", "ΔH_kJ_per_mol": 72, "log10_of_the_prefactor_of_exp(−ΔH/RT)_per_s": 3.6}}, "400 °C": {"log10_of_the_rate_per_s": {"ωB97M-V": -2.0, "PBE0-D3(BJ)": -1.2, "r²SCAN-D4": -0.8, "ωB97M(2)": -2.7, "CCSD(T)": -2.4}, "spread_across_methods_in_powers_of_ten": 1.9, "in_ωB97M-V": {"set_by": "the saddle", "ΔH_kJ_per_mol": 74, "log10_of_the_prefactor_of_exp(−ΔH/RT)_per_s": 3.7}}}, "species": [{"species": "HfI4", "name": "hafnium tetraiodide", "formula": "HfI4", "spin": "singlet", "starts_relaxed": {"by the learned potential": 16, "by DFT, until clearly higher": 3}, "in_PBE0-D3(BJ)": {"bonds_to_the_centre": [{"ligand": "I", "count": 4, "distances_Å": {"Hf–I": 2.661}, "bond_order": 1.19, "relaxed_force_constant_N_per_m": 181, "ligand's_intrinsic_charge_e": -0.2}], "angles_degrees": {"I–Hf–I": [109, 110]}, "centre's_charge_e": {"intrinsic": 0.8, "Bader": 2.05}, "dipole_moment_D": 0.0, "highest_filled_level_eV": -7.9, "orbital_gap_eV": 5.34, "zero_point_energy_kJ_per_mol": 6.4, "entropy_at_298_K_J_per_mol_K": 426, "strongest_harmonic_infrared_bands_[cm⁻¹,km/mol]": [[218, 96]], "atoms_Å": "Hf 0.000 0.000 0.000; I 0.635 -2.581 0.142; I 0.110 0.802 -2.535; I 1.719 1.421 1.453; I -2.465 0.364 0.937"}}, {"species": "NH3", "name": "ammonia", "formula": "H3N", "smiles": "N", "spin": "singlet"}, {"species": "HfI3(NH2)", "name": "amidotriiodohafnium", "formula": "H2HfI3N", "spin": "singlet", "starts_relaxed": {"by the learned potential": 24, "by DFT, until clearly higher": 3}, "in_PBE0-D3(BJ)": {"bonds_to_the_centre": [{"ligand": "I", "count": 3, "distances_Å": {"Hf–I": 2.686}, "bond_order": 1.12, "relaxed_force_constant_N_per_m": 161, "ligand's_intrinsic_charge_e": -0.26}, {"ligand": "NH2", "count": 1, "distances_Å": {"Hf–N": 1.972}, "bond_order": 1.19, "relaxed_force_constant_N_per_m": 379, "ligand's_intrinsic_charge_e": -0.24}], "angles_degrees": {"I–Hf–I": [110, 111, 114], "I–Hf–N": [107, 109]}, "centre's_charge_e": {"intrinsic": 1.02, "Bader": 2.2}, "dipole_moment_D": 2.48, "highest_filled_level_eV": -7.62, "orbital_gap_eV": 5.51, "zero_point_energy_kJ_per_mol": 68.3, "entropy_at_298_K_J_per_mol_K": 449, "strongest_harmonic_infrared_bands_[cm⁻¹,km/mol]": [[215, 55], [489, 159], [668, 81], [1527, 79], [3559, 100]], "atoms_Å": "Hf 0.000 0.000 0.000; I 2.012 -0.565 -1.687; I -0.310 2.621 0.484; I 0.346 -1.358 2.299; N -1.667 -0.618 -0.853; H -1.766 -1.458 -1.407; H -2.563 -0.154 -0.787"}}, {"species": "HI", "name": "hydrogen iodide", "formula": "HI", "smiles": "I", "spin": "singlet"}], "run_times": ["search over shapes, conformers and spins, with the learned potential OrbMol-v2, 4 runs (2 to 7 atoms): 10 to 23 s each on 4 vCPUs (AMD EPYC).", "PBE0-D3(BJ) relaxations and vibrations, in the DFT code, 2 runs (5 to 7 atoms): 535 to 663 s each on 8 vCPUs (AMD EPYC).", "single points in four functionals, with PBE0's charges and bond orders, in the DFT code, 3 runs (5 to 9 atoms): 96 to 113 s each on 8 vCPUs (AMD EPYC).", "PBE0-D3(BJ) relaxations and vibrations, in the DFT code, 2 runs (2 to 4 atoms): 7 to 9 s each on 4 vCPUs (AMD EPYC).", "single points in four functionals, with PBE0's charges and bond orders, in the DFT code, 2 runs (2 to 4 atoms): 8 to 15 s each on 4 vCPUs (AMD EPYC).", "PBE0 single points without and with spin–orbit coupling, in the DFT code, 3 runs (5 to 9 atoms): 7 to 13 s each on 8 vCPUs (AMD EPYC).", "CCSD(T) in a triple-zeta basis, and MP2 in a quadruple-zeta one, in the DFT code, 2 runs (5 to 7 atoms): 135 to 137 s each on 16 vCPUs (AMD EPYC).", "PBE0 single points without and with spin–orbit coupling, in the DFT code, 2 runs (2 to 4 atoms): 3 s each on 4 vCPUs (AMD EPYC).", "CCSD(T) in a triple-zeta basis, and MP2 in a quadruple-zeta one, in the DFT code, 2 runs (2 to 4 atoms): 3 s each on 4 vCPUs (AMD EPYC).", "search for the saddle point, with the learned potential OrbMol-v2 (9 atoms): 65 s on 4 vCPUs (AMD EPYC).", "PBE0-D3(BJ) saddle search and vibrations, in the DFT code (9 atoms): 1,138 s on 8 vCPUs (AMD EPYC).", "CCSD(T) in a triple-zeta basis, and MP2 in a quadruple-zeta one, in the DFT code (9 atoms): 182 s on 32 vCPUs (AMD EPYC)."]}